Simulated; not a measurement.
{"formula": "ScPdGe", "space_group": "P-62m", "property": "dilute substitutional solute", "of": {"solute": "B", "on_the_site_of": "Ge"}, "method": {"name": "r²SCAN supercell, relaxed in a fixed cell and corrected for its strain", "program": "dft", "known_error": "In pure non-magnetic metals, plain r²SCAN missed 22 measured heats of solution by 0.13 eV on average and up to 0.5, 32 changes of volume by 0.6 Å³ and up to 3.8, with transition metals' the worst, and 18 bindings with a vacancy by 0.07 eV and up to 0.2, and all three heats at saturation were 0.3 to 0.7 eV too high; no compound was checked."}, "notes": ["One atom of B took the place of one of Ge in a supercell of 54 atoms that repeats every 10.4 Å, and the atoms were relaxed in the fixed cell. Each of two unlike sites was calculated.", "An element's sites are numbered in the order in which the structure lists them."], "caution": "Some of these results are doubtful; see the notes after them.", "structure": {"cell": {"a": 6.71, "c": 3.945}, "sites": [["Sc", "3f", 0.4231, 0, 0], ["Pd", "3g", 0.7515, 0, 0.5], ["Ge", "1a", 0, 0, 0], ["Ge", "2d", "1/3", "2/3", 0.5]], "relaxed_in": "r²SCAN", "starting_structure": "a calculated one from the Materials Project"}, "values": {"replaces": "Ge", "site": ["Ge", "1a", 0, 0, 0], "heat_of_solution_from_its_element_eV": 0.26, "chemical_potential_of_the_replaced_atom_for_that_heat_from_its_element_eV": -1.11, "heat_of_solution_at_saturation_eV": 1.16, "change_of_volume_Å3_per_solute_atom": -10.0}, "ground_state": {"method": "r²SCAN", "program": "dft", "energy_above_hull_meV_per_atom": 0, "magnetic_order": "none"}, "notes_on_the_results": {"notes": ["Its heat of solution on Ge1 is 0.26 eV, counted from α-rhombohedral B (space group R-3m). That is for the growth of the host that favours the solute most, with a chemical potential, counted from the element at 0 K, of −1.11 eV for Ge, in equilibrium with solid ScPd from the Materials Project. The heat would be 0.49 eV on Ge2. At saturation the heat on Ge1 is 1.16 eV, with chemical potentials, counted from the elements at 0 K, of −0.83 eV for B and −1.04 eV for Ge, in equilibrium with solid Sc₂Pd₅ (structure by analogy), solid Sc₃Pd₅ from OQMD and solid ScB₂ from the Materials Project. That heat depends on how stable solid Sc₂Pd₅ and solid Sc₃Pd₅ really are, for which only a predicted structure was used. The higher the heat at saturation, the less dissolves there. The other elements' sites weren't calculated, and may be cheaper.", "With the B on Ge1, relaxing moves the nearest atoms: 6 Pd by 0.29 Å inwards; 3 Sc by 0.05 Å inwards. The B stays on the site, and as nearest neighbours has 6 Pd at 2.29 Å and 3 Sc at 2.79 Å. By the cell's stress and the host's bulk modulus, each atom of B would shrink the crystal by 10.0 Å³, or 58% of a mean atom's volume. For the fixed cell's strain, 0.03 eV has been taken off its energy there. This state has no moments, and no run started with one on the solute.", "On Ge2 the B would change the volume by −9.7 Å³, and has 3 Pd at 2.41 Å and 6 Sc at 2.66 Å.", "No site between the atoms was calculated, and B usually prefers one in a metal. Each cell was relaxed again after the B had been pushed 0.3 Å off its place, so that no symmetry could hold it. That gained no more than 0.02 eV. A lower form may still have been missed. Zero-point motion and the entropy of vibrations are left out.", "The remaining notes are on the crystal's structure and ground state.", "Learned potentials relaxed some other structures of this formula and put them higher, and DFT didn't calculate them, so one may still be lower."]}, "run_times": {"this_property": ["Choice of a supercell: 3 s on 16 vCPUs (AMD EPYC).", "r²SCAN single point, 7 runs: from 40 s (9 atoms, 1,050 k-points) to 1.8 min (54 atoms, 175 k-points) on 16 vCPUs (AMD EPYC), summing to 7.3 min.", "r²SCAN relaxation in a fixed cell, 6 runs (54 atoms, 3×3×3 k-mesh): from 35 s (4 steps) to 1.7 min (6 steps) on 16 vCPUs (AMD EPYC), summing to 6.9 min.", "Together these used 3.8 vCPU-hours.", "Its runs, timed or not, include those on the perfect crystal, but not any shared ones behind its elements' energies and its competing phases."]}}